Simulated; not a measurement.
{"formula": "La2Sc4Si3O2", "space_group": "I4/mmm", "property": "orbital make-up of the electronic states", "method": {"name": "r²SCAN, with Löwdin's projections of the states", "program": "our DFT code", "known_error": "In our tests on 61 crystals, our DFT code and VASP agreed within 0.05 eV on a centre and 1 point on a share nine times in ten, but another choice of orbitals often changes a share by 10 to 60% of itself, and typically moves a centre by 0.1 eV, or by 0.3 for an early metal's d and 0.7 for a metal's p."}, "notes": ["Our DFT code projects the states on free atoms' orbitals, made orthogonal by Löwdin's method, and our own script averages over energy, so counts and shares are approximate.", "A shell's centre is the mean energy of the middle 80% of its filled states, over all its element's atoms, and its marks are the means around their 10% and 90% points. Its count includes its share of the bonds, so a formally empty shell has one too.", "What a shell has below the lowest energy that is counted, as in the 2s bands of N, O and F, is left out, so its count can be short.", "Energies are from the Fermi level, and states are counted down to −12 eV. A shell may have gaps between its marks, so its centre is a mean and needn't be a level. Weight in a distant band can pull a mark far out, and the centre too.", "Densities of states are of both spins, and are converged to about 5%, except beside narrow peaks and in dips. Those at the Fermi level are averaged over about 0.1 eV, so beside a steep edge they take in its tail.", "The rest of the states lies in shells that aren't named, such as most elements' outer s, or in no orbital, as between the atoms. Most metals' empty p shells aren't projected on, so their neighbours' counts and shares take in part of that weight.", "The d shells of La and Sc are wide enough to take in part of the neighbours' states, so their weight in the filled states and at the Fermi level can be too high.", "The f shell of La is empty in the free atom, so its count is mixed in from other states, and its weight in the filled states and at the Fermi level depends much on the projection.", "The remaining notes are on the crystal's structure and ground state.", "r²SCAN can give a metal moments that are too large, or that the real one lacks, and can choose the wrong order."], "values": {"filled_shells": {"La 5d": {"electrons_per_atom": 2.1, "centre_eV": -2.06, "lower_mark_eV": -6.6, "upper_mark_eV": -0.3}, "La 4f": {"electrons_per_atom": 0.1, "centre_eV": -1.66, "lower_mark_eV": -5.5, "upper_mark_eV": -0.2}, "Sc 3d": {"electrons_per_atom": 1.7, "centre_eV": -2.92, "lower_mark_eV": -6.7, "upper_mark_eV": -0.5}, "Si 3p": {"electrons_per_atom": 3.3, "centre_eV": -2.03, "lower_mark_eV": -3.4, "upper_mark_eV": -1.1}, "O 2p": {"electrons_per_atom": 4.9, "centre_eV": -5.73, "lower_mark_eV": -6.6, "upper_mark_eV": -4.9}}, "states_at_the_fermi_level_per_eV_per_atom": 0.33, "mean_states_per_eV_per_atom_in_ranges_from_the_fermi_level": {"−1.5 to 0 eV": 0.39, "−0.3 to 0 eV": 0.44, "0 to 0.3 eV": 0.39, "0 to 1.5 eV": 0.7}, "shares_at_the_fermi_level_percent": {"Sc 3d": 55, "La 5d": 22, "Si 3p": 12, "La 4f": 4, "O 2p": 1, "the rest": 6}, "states_at_the_fermi_level_per_eV_per_atom_of_its_element": {"La 5d": 0.41, "La 4f": 0.067, "Sc 3d": 0.5, "Si 3p": 0.15, "O 2p": 0.024}}, "structure": {"cell": {"a": 4.307, "c": 23.643}, "sites": [["La", "4e", 0, 0, 0.3049], ["Sc", "8g", 0, 0.5, 0.0761], ["Si", "2a", 0, 0, 0], ["Si", "4e", 0, 0, 0.1608], ["O", "4e", 0, 0, 0.4164]], "relaxed_in": "r²SCAN", "starting_structure": "a calculated one from the Alexandria database"}, "ground_state": {"method": "r²SCAN", "program": "our DFT code", "energy_above_hull_meV_per_atom": 37, "magnetic_order": "ferromagnetic", "kind_of_order_is_decided_in_this_method": false}, "notes_on_the_results": {"notes": ["Within 1.5 eV of the Fermi level the density of states, per eV and atom and averaged over about 0.1 eV, is highest (1.13) at +1.45 eV. Within 1.5 eV of the Fermi level it is lowest (0.093) at −0.55 eV."]}, "run_times": {"this_property": ["Our DFT code, r²SCAN single point with density of states (11 atoms, 9×9×9 k-mesh, 16×16×16 k-mesh for the density of states, spin-polarised): 65 s on 16 vCPUs (AMD EPYC)."]}}